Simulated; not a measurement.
{"fragment": "P2", "formula": "P2", "face": "IrAl(110)", "about": "Part of a survey of atoms and small clusters of C, B, Si and P, some with N or O, which a precursor or co-reactant might leave in the thermal atomic layer deposition of IrAl on itself. The slab was cut from the crystal at rev-vdW-DF2's lattice (a = 3.006 Å), and is 6.5 Å thick, with its lowest 50% of atoms held and Al and Ir outermost. In rev-vdW-DF2 it had the lowest surface energy, by only 1 to 3%, of 8 endings of 5 low-index faces that aren't polar, each in its smallest cell, at chemical potentials midway between those of the film's equilibria with its two neighbouring solids. In rev-vdW-DF2's tests of this slab with Cl, CO and an adatom, a finer k-mesh than the energies' moved an energy of adsorption by up to 0.04 eV (2.2%), a wider cell (where the site was the same) by 0.02 eV (1.0%), and more held layers by 0.08 eV (4.1%), where the percentages are of those energies' mean size.", "method": "Plane-wave PAW DFT. rev-vdW-DF2 made the structures and vibrations, from starts that learned potentials proposed, and r²SCAN+rVV10, optB88-vdW and RPBE are single points on those structures. optB88-vdW is close kin to rev-vdW-DF2, so their agreement shows little, and RPBE has no dispersion, so it binds large fragments too weakly. A star marks what is adsorbed. Each fragment is alone in its cell on a clean face, where a film that grows is crowded and rough. Energies are electronic, with no zero-point energy unless they say so. The slab is Al32Ir32, with its lowest 32 atoms held, in a cell of 1.02 nm² by 22.5 Å, with a dipole correction. Its k-mesh is 2×2 shifted for structures and 3×3 for energies, which are extrapolated from a Gaussian smearing of 0.2 eV. Each energy had a search for lower electronic states. rev-vdW-DF2's also tested for a magnet, and the other methods have spin only where it found one. Free molecules and solids were relaxed in rev-vdW-DF2 too, in cells and meshes of their own, and each method has one cutoff for them and the slab. Atoms count as bonded within 1.22 times the sum of their covalent radii plus 0.1 Å, and hollows of different stacking aren't told apart. Wavenumbers are with the slab held still, so by the reduced mass the stretch of a bond to one of its atoms is too low, by up to about half where that atom is much the lighter.", "search": "The learned potential PET-MAD relaxed 40 starts, which were made by docking it at random sites. It then tried 16 changes to the lowest. Another learned potential relaxed 48 more starts. DFT relaxed 2 of the proposed structures.", "known_errors": ["Against 9 binding energies of H, O and small molecules on Ru, Rh and Ir, derived from measurements, the mean absolute error was 0.33 eV (29% of the mean size) in rev-vdW-DF2, 0.49 (43%) in r²SCAN+rVV10, 0.33 (29%) in optB88-vdW and 0.29 (25%) in RPBE. In rev-vdW-DF2, all of them were too strong. RPBE's error is mostly that of NH₃ and two alkanes, which it binds too weakly or not at all. In rev-vdW-DF2, 7 differences between them of over 0.2 eV (0.61 on average) were 25% off, and 100% had the right sign. So rev-vdW-DF2 missed our pass mark (0.2 eV and 25%, with differences under 50% off and 85% right in sign). Trends between faces are barely tested. No measured case had a halogen, a precursor or a large ligand, or was on Mo or a compound.", "No measured case had B, Si, P, a bare cluster or a C–C scission, and the error in an energy of formation grows with each atom.", "A random 75 early fragments were searched again, about three times as hard and from another seed. In rev-vdW-DF2 that found a state over 0.1 eV lower (3% of a mean formation energy) in 6 of them, by at most 0.8 eV. The larger ones among them had had about 50 to 65 starts on PET-MAD, where later ones have 112."], "first_starts_that_became_something_else_on_PET-MAD": {"2 P*": 1}, "formation_energy_eV": {"reaction": "2 PH3(g) → P2* + 3 H2(g)", "rev-vdW-DF2": -2.64, "r²SCAN+rVV10": -2.76, "optB88-vdW": -2.46, "RPBE": -1.94, "range": "0.82 eV, 33% of their mean size (0.30 eV without RPBE)", "signs": "agree"}, "formation_energy_per_atom_eV": {"rev-vdW-DF2": -1.32, "r²SCAN+rVV10": -1.38, "optB88-vdW": -1.23, "RPBE": -0.97}, "in_rev-vdW-DF2": {"bonded": "P to 1 Al and 2 Ir (×2)", "bonds_to_the_slab_Å": {"P1–Al(s)": [2.38], "P1–Ir(s)": [2.42, 2.42], "P2–Al(s)": [2.38], "P2–Ir(s)": [2.42, 2.42]}, "own_bonds_Å": {"P1–P2": 2.72}, "bader_charge_e": -0.56, "bader_charges_e": {"P1": -0.28, "P2": -0.28}, "work_function_eV": {"clean": 5.22, "with_it": 5.26}, "d_band_centre_of_the_bonded_atoms_when_clean_eV": -1.69, "largest_move_of_a_slab_atom_Å": 0.35, "wavenumbers_cm-1": "180 181 188 222 318 340", "poses_and_their_eV_above_it_on_the_structures_mesh": [["P to 1 Al and 2 Ir (×2)", 0.0], ["P to 2 Al and 2 Ir; P to 1 Al and 2 Ir", 0.51]], "structure_Å": "P1 0.00 0.00 1.61; P2 -2.22 1.57 1.61; Al(s) -1.11 0.79 -0.35; Ir(s) -0.19 -1.67 -0.14; Ir(s) 1.51 0.73 -0.14; Ir(s) -2.04 3.24 -0.14; Ir(s) -3.73 0.84 -0.14"}, "doubts": ["Some of these results are doubtful; see the notes after them."], "notes_on_the_results": {"doubts": ["It has P and P 2.72 Å apart, well beyond a single bond, so they're neighbours with at most a weak bond, and parting them may be no more than a hop."]}, "run_times": ["a search for a fragment's poses with the learned potential PET-MAD (66 atoms): 137 s on 16 vCPUs (Intel Xeon).", "relaxations with a learned potential, and not DFT (66 atoms): 3 s on one shared H100.", "rev-vdW-DF2 relaxation of a slab, 3 runs (64 to 66 atoms): 18 to 38 s each on 16 vCPUs (AMD EPYC).", "rev-vdW-DF2 single point on a slab, with a search for lower electronic states, 3 runs (64 to 66 atoms): 18 to 173 s each on 16 vCPUs (AMD EPYC).", "r²SCAN+rVV10 single point on a slab, with a search for lower electronic states, 2 runs (64 to 66 atoms): 67 to 124 s each on 16 vCPUs (AMD EPYC).", "optB88-vdW single point on a slab, with a search for lower electronic states, 2 runs (64 to 66 atoms): 24 to 63 s each on 16 vCPUs (AMD EPYC, Intel Xeon).", "RPBE single point on a slab, with a search for lower electronic states, 2 runs (64 to 66 atoms): 18 to 24 s each on 16 vCPUs (AMD EPYC).", "rev-vdW-DF2 force constants of an adsorbate by finite differences in the DFT code (66 atoms): 93 s on 16 vCPUs (AMD EPYC)."]}